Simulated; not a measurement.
{"material": "amorphous As₄₉Ge₁₉S₃₂", "nominal_atomic_percent": {"As": 49.0, "Ge": 19.0, "S": 32.0}, "how_its_cells_were_made": "A learned potential (a NEP) cooled 6 melts of about 100 atoms (starting temperature 1200 K) at 0.7 K/ps, under 0.3 GPa, and another, PET-MAD, annealed them. VASP, in r²SCAN+rVV10 without spin, then relaxed each glass's atoms and volume at 0 K. The melts were cooled under a load, which was chosen to bring six trial glasses near their measured densities. So fast a quench leaves more disorder than a real glass has, and the composition may really crystallise or unmix.", "cells": 6, "density": {"method": "The volume that VASP's r²SCAN+rVV10 gave after the learned potential's quench.", "known_error": "It was about 4% under the measured density in 32 chalcogenide glasses and films.", "g_per_cm3": 3.94}, "thermal_conductivity": {"method": "Calculated by the harmonic theory of Allen and Feldman, in r²SCAN+rVV10 without spin, by our plane-wave PAW DFT code. That relaxed each cell's atoms again at its volume, to 0.003 eV/Å, and found its force constants by perturbation theory, at 300 eV and Γ. They were interpolated to 4×4×4 wavevectors, with the long-ranged forces of the Born charges. A mode's diffusivity sums its couplings to the others by the heat flux, and we gave that sum's delta function a Gaussian's standard deviation of 0.54 to 0.58 meV, which is four spacings of the lower half of the modes. The modes have Bose–Einstein statistics, and the structure is frozen at every temperature. Anharmonicity, the long free paths of sound waves, any electrons' heat and a film's interfaces are left out.", "known_error": "It usually reads low, and it failed its check on changes. For about 35 chalcogenide glasses and films at room temperature, it gave a median of about 0.75 of the measured value, and 0.6 to 1.15 for eight in ten. Most bulk selenides read about 0.7, as did Ge₂Sb₂Te₅, the best-measured film, while one laboratory's films and two Te-rich glasses mostly read high. It followed the changes among bulk Ge–Ga–Se glasses, but among like tellurides it did worse than assuming none. Other temperatures are unchecked, and many such glasses soften or crystallise below 600 K.", "numerical_tests": "In tests on about ten chalcogenide cells, another k-point moved the value at 300 K by up to 4%, and the recommended 500 eV by about 1% at most. Leaving out the Born charges' forces lowered it by 2 to 6%. VASP's force constants, with our own sum, gave 7% more in one cell. Twice the atoms moved GeSe₂'s by −1 ± 3%.", "at_300_k_w_per_m_k": 0.178, "its_standard_error_over_the_cells": 0.006, "by_cell_at_300_k_w_per_m_k": {"1": 0.169, "2": 0.155, "3": 0.195, "4": 0.189, "5": 0.189, "6": 0.169}, "thermal_diffusivity_at_300_k_mm2_per_s": 0.119, "by_temperature_w_per_m_k": {"100 K": 0.153, "150 K": 0.166, "200 K": 0.172, "250 K": 0.176, "300 K": 0.178, "400 K": 0.18, "500 K": 0.181, "600 K": 0.181}}, "minimum_thermal_conductivity": {"method": "Cahill and Pohl's formula, for comparison, with the speeds of sound from Voigt's averages of VASP's r²SCAN+rVV10 elastic constants. For those a learned potential proposed how the ions follow a strain.", "known_error": "It reads high. For about 35 chalcogenides, the value at 300 K was a median 1.3 times the measured one, and 1.1 to 2.1 for eight in ten. Such cells' Young's moduli average about 14% under the measured ones, so the speeds are probably a little low.", "longitudinal_and_transverse_speeds_km_per_s": [2.87, 1.61], "at_300_k_w_per_m_k": 0.38, "at_high_temperature_w_per_m_k": 0.39}, "thermodynamics": {"method": "Our harmonic sums over the same r²SCAN+rVV10 modes of our DFT code, at constant volume.", "known_error": "They weren't checked against measurements. They leave out anharmonicity, expansion, the glass transition and the configurational entropy.", "heat_capacity_j_per_g_k": {"100 K": 0.242, "150 K": 0.308, "200 K": 0.344, "250 K": 0.365, "300 K": 0.377, "400 K": 0.391, "500 K": 0.398, "600 K": 0.401}, "vibrational_entropy_at_300_k_j_per_k_and_mole_of_atoms": 34.4, "zero_point_energy_mev_per_atom": 34.7}, "vibrations": {"method": "Our sums over the same harmonic r²SCAN+rVV10 modes and Allen–Feldman diffusivities of our DFT code, with the cells pooled. A participation ratio is 1 where all atoms share a mode's energy equally.", "known_error": "They weren't checked against measurements. In four cells of various glasses, VASP's wavenumbers agreed within about 5 cm⁻¹ (root mean square). So small a cell describes the lowest band poorly, and overstates a localised mode's participation ratio.", "columns": ["per cent of the modes", "their mean diffusivity in mm²/s", "per cent of the conductivity at 300 K", "their mean participation ratio at Γ", "per cent of the infrared intensity at Γ, by the Born charges of every cell"], "by_wavenumber_per_cm": {"0 to 50": [9.2, 0.4, 33.5, 0.46, 1.2], "50 to 100": [18.1, 0.216, 35.3, 0.48, 2.9], "100 to 150": [18.0, 0.119, 18.9, 0.39, 6.9], "150 to 200": [10.8, 0.045, 4.2, 0.19, 6.4], "200 to 250": [16.6, 0.022, 3.1, 0.14, 6.3], "250 to 300": [7.6, 0.015, 0.9, 0.09, 8.3], "300 to 350": [8.4, 0.027, 1.7, 0.08, 31.7], "350 to 400": [9.2, 0.034, 2.2, 0.1, 31.1], "400 to 450": [2.2, 0.015, 0.2, 0.06, 5.3]}}, "dielectric_response": {"method": "Perturbation theory in r²SCAN+rVV10 by our DFT code, on one shifted k-point, with the ions' part from the harmonic modes at Γ. One soft mode can dominate that part in a cell, so these are medians over every cell.", "known_error": "These weren't checked against measurements, and defect levels in a quenched cell's gap can inflate them. In 99 chalcogenide cells the electronic constant was a median 6% above that of a method in VASP, and the static one 9%. In every cell, the program warned that the k-points may be too few for this response.", "electronic_dielectric_constant": 9.7, "static_dielectric_constant": 13.1, "mean_born_charges_e": {"As": 0.22, "Ge": 2.33, "S": -1.69}}, "run_times": ["r²SCAN+rVV10 relaxation, perturbation theory with a field and Allen–Feldman sums in our DFT code, 6 runs (98 to 102 atoms): 619 to 876 s each on 16 vCPUs (AMD EPYC)."]}